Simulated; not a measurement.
{"series": "Loss of L from MnCp(CO)2L as a neutral molecule, in the gas", "what_changes": "the ligand L", "about": "These values are gathered from the members' own records, and the series may have further members that aren't given here. A pair of members is compared in the methods that have both. The methods disagree on it if two put it in opposite orders, each by more than any stated margin, and it's otherwise too close to tell if one is within that margin. Signs are counted likewise. A percentage is null where the mean size is within the margin. Agreement between methods doesn't show that they're right.", "quantities": [{"quantity": "the reaction's enthalpy at 298 K, in kJ/mol", "methods_and_checks": ["Single points, in Gaussian bases, on PBE0-D3(BJ) structures, with shared vibrational and spin–orbit terms. CCSD(T) is in a triple-zeta basis, with MP2's correction to quadruple zeta. A member may never have been made. The check that follows covers only the members that are marked as within it. On 25 measured binding enthalpies of neutral ligands (mostly CO on transition metals, and amines and ethers on group 13), ωB97M-V is off by a mean of 13 kJ/mol (12%), and misses the marks that were set beforehand."], "members": [{"member": "MnCp(C2H4)(CO)2 (L = C2H4, ethylene)", "note": "It's within the check. ωB97M-V's reaction energy is 45 kJ/mol below CCSD(T)'s 169 (both electronic), so the main value is unsure. The methods disagree on the spin of MnCp(CO)2: the broken-symmetry singlet (a mixture of spins, with ⟨S²⟩ = 0.27 in ωB97M-V) is lower in ωB97M(2). Every value is for the triplet. Its own record has more doubts.", "ωB97M-V": 113.5, "PBE0-D3(BJ)": 118.4, "r²SCAN-D4": 146.0, "ωB97M(2)": 235.0, "CCSD(T)": 158.1}, {"member": "MnCp(vtms)(CO)2 (L = vtms, vinyltrimethylsilane)", "note": "It's within the check. ωB97M-V's reaction energy is 50 kJ/mol below CCSD(T)'s 177 (both electronic), so the main value is unsure. The methods disagree on the spin of MnCp(CO)2: the broken-symmetry singlet (a mixture of spins, with ⟨S²⟩ = 0.27 in ωB97M-V) is lower in ωB97M(2). Every value is for the triplet. Its own record has more doubts.", "ωB97M-V": 116.6, "PBE0-D3(BJ)": 118.0, "r²SCAN-D4": 147.2, "ωB97M(2)": 241.5, "CCSD(T)": 166.2}, {"member": "MnCp(C2Me2)(CO)2 (L = C2Me2, 2-butyne)", "note": "It's within the check. ωB97M-V's reaction energy is 46 kJ/mol below CCSD(T)'s 162 (both electronic), so the main value is unsure. The methods disagree on the spin of MnCp(CO)2: the broken-symmetry singlet (a mixture of spins, with ⟨S²⟩ = 0.27 in ωB97M-V) is lower in ωB97M(2). Every value is for the triplet. Its own record has more doubts.", "ωB97M-V": 108.1, "PBE0-D3(BJ)": 111.2, "r²SCAN-D4": 140.6, "ωB97M(2)": 226.2, "CCSD(T)": 154.0}, {"member": "MnCp(CO)3 (L = CO, carbonyl)", "note": "It's within the check. ωB97M-V's reaction energy is 49 kJ/mol below CCSD(T)'s 238 (both electronic), so the main value is unsure. The methods disagree on the spin of MnCp(CO)2: the broken-symmetry singlet (a mixture of spins, with ⟨S²⟩ = 0.27 in ωB97M-V) is lower in ωB97M(2). Every value is for the triplet. Its own record has more doubts.", "ωB97M-V": 178.3, "PBE0-D3(BJ)": 200.7, "r²SCAN-D4": 238.9, "ωB97M(2)": 310.9, "CCSD(T)": 227.0}, {"member": "MnCp(CO)2(N2) (L = N2, dinitrogen)", "note": "It's within the check. ωB97M-V's reaction energy is 40 kJ/mol below CCSD(T)'s 127 (both electronic), so the main value is unsure. The methods disagree on the spin of MnCp(CO)2: the broken-symmetry singlet (a mixture of spins, with ⟨S²⟩ = 0.27 in ωB97M-V) is lower in ωB97M(2). Every value is for the triplet. Its own record has more doubts.", "ωB97M-V": 77.3, "PBE0-D3(BJ)": 90.5, "r²SCAN-D4": 127.9, "ωB97M(2)": 187.3, "CCSD(T)": 117.2}, {"member": "MnCp(CO)2(CNMe) (L = CNMe, methyl isocyanide)", "note": "It's within the check. ωB97M-V's reaction energy is 52 kJ/mol below CCSD(T)'s 238 (both electronic), so the main value is unsure. The methods disagree on the spin of MnCp(CO)2: the broken-symmetry singlet (a mixture of spins, with ⟨S²⟩ = 0.27 in ωB97M-V) is lower in ωB97M(2). Every value is for the triplet. Its own record has more doubts.", "ωB97M-V": 175.3, "PBE0-D3(BJ)": 194.4, "r²SCAN-D4": 227.7, "ωB97M(2)": 307.4, "CCSD(T)": 227.5}, {"member": "MnCp(CO)2(PF3) (L = PF3, trifluorophosphine)", "note": "It's within the check. ωB97M-V's reaction energy is 50 kJ/mol below CCSD(T)'s 240 (both electronic), so the main value is unsure. The methods disagree on the spin of MnCp(CO)2: the broken-symmetry singlet (a mixture of spins, with ⟨S²⟩ = 0.27 in ωB97M-V) is lower in ωB97M(2). Every value is for the triplet. Its own record has more doubts.", "ωB97M-V": 179.2, "PBE0-D3(BJ)": 188.9, "r²SCAN-D4": 220.4, "ωB97M(2)": 312.3, "CCSD(T)": 229.1}, {"member": "MnCp(CO)2(PH3) (L = PH3, phosphine)", "note": "It's within the check. ωB97M-V's reaction energy is 46 kJ/mol below CCSD(T)'s 194 (both electronic), so the main value is unsure. The methods disagree on the spin of MnCp(CO)2: the broken-symmetry singlet (a mixture of spins, with ⟨S²⟩ = 0.27 in ωB97M-V) is lower in ωB97M(2). Every value is for the triplet. Its own record has more doubts.", "ωB97M-V": 135.3, "PBE0-D3(BJ)": 145.0, "r²SCAN-D4": 170.1, "ωB97M(2)": 266.1, "CCSD(T)": 181.7}, {"member": "MnCp(CO)2(PMe3) (L = PMe3, trimethylphosphine)", "note": "It's within the check. ωB97M-V's reaction energy is 52 kJ/mol below CCSD(T)'s 252 (both electronic), so the main value is unsure. The methods disagree on the spin of MnCp(CO)2: the broken-symmetry singlet (a mixture of spins, with ⟨S²⟩ = 0.27 in ωB97M-V) is lower in ωB97M(2). Every value is for the triplet. Its own record has more doubts.", "ωB97M-V": 189.1, "PBE0-D3(BJ)": 198.0, "r²SCAN-D4": 225.8, "ωB97M(2)": 326.5, "CCSD(T)": 241.4}, {"member": "MnCp(CO)2(PEt3) (L = PEt3, triethylphosphine)", "note": "It's within the check. ωB97M-V's reaction energy is 52 kJ/mol below CCSD(T)'s 261 (both electronic), so the main value is unsure. The methods disagree on the spin of MnCp(CO)2: the broken-symmetry singlet (a mixture of spins, with ⟨S²⟩ = 0.27 in ωB97M-V) is lower in ωB97M(2). Every value is for the triplet. Its own record has more doubts.", "ωB97M-V": 197.2, "PBE0-D3(BJ)": 203.9, "r²SCAN-D4": 230.9, "ωB97M(2)": 334.3, "CCSD(T)": 249.4}, {"member": "MnCp(CO)2(NH3) (L = NH3, ammine)", "note": "It's within the check. ωB97M-V's reaction energy is 34 kJ/mol below CCSD(T)'s 145 (both electronic), so the main value is unsure. The methods disagree on the spin of MnCp(CO)2: the broken-symmetry singlet (a mixture of spins, with ⟨S²⟩ = 0.27 in ωB97M-V) is lower in ωB97M(2). Every value is for the triplet. CCSD(T) is unsure for MnCp(CO)2(NH3), whose T1 diagnostic is 0.040. Its own record has more doubts.", "ωB97M-V": 98.3, "PBE0-D3(BJ)": 92.8, "r²SCAN-D4": 118.0, "ωB97M(2)": 189.5, "CCSD(T)": 132.3}, {"member": "MnCp(CO)2(NMe3) (L = NMe3, trimethylamine)", "note": "It's within the check. ωB97M-V's reaction energy is 43 kJ/mol below CCSD(T)'s 166 (both electronic), so the main value is unsure. The methods disagree on the spin of MnCp(CO)2: the broken-symmetry singlet (a mixture of spins, with ⟨S²⟩ = 0.27 in ωB97M-V) is lower in ωB97M(2). Every value is for the triplet. Its own record has more doubts.", "ωB97M-V": 110.7, "PBE0-D3(BJ)": 95.7, "r²SCAN-D4": 125.1, "ωB97M(2)": 207.3, "CCSD(T)": 154.1}, {"member": "MnCp(CO)2(py) (L = py, pyridine)", "note": "It's within the check. ωB97M-V's reaction energy is 44 kJ/mol below CCSD(T)'s 171 (both electronic), so the main value is unsure. The methods disagree on the spin of MnCp(CO)2: the broken-symmetry singlet (a mixture of spins, with ⟨S²⟩ = 0.27 in ωB97M-V) is lower in ωB97M(2). Every value is for the triplet. Its own record has more doubts.", "ωB97M-V": 117.6, "PBE0-D3(BJ)": 113.6, "r²SCAN-D4": 145.3, "ωB97M(2)": 219.4, "CCSD(T)": 161.3}, {"member": "MnCp(CO)2(NCMe) (L = NCMe, acetonitrile)", "note": "It's within the check. ωB97M-V's reaction energy is 41 kJ/mol below CCSD(T)'s 151 (both electronic), so the main value is unsure. The methods disagree on the spin of MnCp(CO)2: the broken-symmetry singlet (a mixture of spins, with ⟨S²⟩ = 0.27 in ωB97M-V) is lower in ωB97M(2). Every value is for the triplet. Its own record has more doubts.", "ωB97M-V": 100.6, "PBE0-D3(BJ)": 106.6, "r²SCAN-D4": 137.7, "ωB97M(2)": 206.0, "CCSD(T)": 141.6}, {"member": "MnCp(CO)2(OH2) (L = OH2, aqua)", "note": "It's within the check. ωB97M-V's reaction energy is 27 kJ/mol below CCSD(T)'s 92 (both electronic), so the main value is unsure. The methods disagree on the spin of MnCp(CO)2: the broken-symmetry singlet (a mixture of spins, with ⟨S²⟩ = 0.27 in ωB97M-V) is lower in ωB97M(2). Every value is for the triplet. CCSD(T) is unsure for MnCp(CO)2(OH2), whose T1 diagnostic is 0.040. Its own record has more doubts.", "ωB97M-V": 54.1, "PBE0-D3(BJ)": 42.1, "r²SCAN-D4": 70.4, "ωB97M(2)": 134.8, "CCSD(T)": 81.3}, {"member": "MnCp(CO)2(thf) (L = thf, tetrahydrofuran)", "note": "It's within the check. ωB97M-V's reaction energy is 35 kJ/mol below CCSD(T)'s 123 (both electronic), so the main value is unsure. The methods disagree on the spin of MnCp(CO)2: the broken-symmetry singlet (a mixture of spins, with ⟨S²⟩ = 0.27 in ωB97M-V) is lower in ωB97M(2). Every value is for the triplet. Its own record has more doubts.", "ωB97M-V": 78.7, "PBE0-D3(BJ)": 61.9, "r²SCAN-D4": 91.8, "ωB97M(2)": 163.6, "CCSD(T)": 113.4}, {"member": "MnCp(CO)2(SMe2) (L = SMe2, dimethyl sulfide)", "note": "It's within the check. ωB97M-V's reaction energy is 44 kJ/mol below CCSD(T)'s 176 (both electronic), so the main value is unsure. The methods disagree on the spin of MnCp(CO)2: the broken-symmetry singlet (a mixture of spins, with ⟨S²⟩ = 0.27 in ωB97M-V) is lower in ωB97M(2). Every value is for the triplet. Its own record has more doubts.", "ωB97M-V": 122.7, "PBE0-D3(BJ)": 124.8, "r²SCAN-D4": 153.4, "ωB97M(2)": 240.5, "CCSD(T)": 166.7}], "agreement": {"margin": 4.0, "all methods": {"on_each_member's_sign": {"agree": 17, "disagree": 0}, "on_each_pair's_order": {"agree": 115, "disagree": 7, "too_close_to_tell": 14}}, "PBE0-D3(BJ) against ωB97M-V": {"on_each_member's_sign": {"agree": 17, "disagree": 0}, "on_each_pair's_order": {"agree": 119, "disagree": 2, "too_close_to_tell": 15}, "mean_difference": 3.17, "mean_absolute_difference_as_percent_of_the_mean_size": 7.5, "mean_absolute_difference_in_changes_between_members_as_percent_of_their_mean_size": 26.0}, "r²SCAN-D4 against ωB97M-V": {"on_each_member's_sign": {"agree": 17, "disagree": 0}, "on_each_pair's_order": {"agree": 118, "disagree": 4, "too_close_to_tell": 14}, "mean_difference": 33.2, "mean_absolute_difference_as_percent_of_the_mean_size": 26.2, "mean_absolute_difference_in_changes_between_members_as_percent_of_their_mean_size": 30.7}, "ωB97M(2) against ωB97M-V": {"on_each_member's_sign": {"agree": 17, "disagree": 0}, "on_each_pair's_order": {"agree": 122, "disagree": 2, "too_close_to_tell": 12}, "mean_difference": 115.0, "mean_absolute_difference_as_percent_of_the_mean_size": 90.9, "mean_absolute_difference_in_changes_between_members_as_percent_of_their_mean_size": 44.4}, "CCSD(T) against ωB97M-V": {"on_each_member's_sign": {"agree": 17, "disagree": 0}, "on_each_pair's_order": {"agree": 125, "disagree": 0, "too_close_to_tell": 11}, "mean_difference": 44.1, "mean_absolute_difference_as_percent_of_the_mean_size": 34.8, "mean_absolute_difference_in_changes_between_members_as_percent_of_their_mean_size": 16.2}}}, {"quantity": "the length of the bond that breaks, in Å", "methods_and_checks": ["Relaxed in PBE0-D3(BJ), in the DFT code. On 33 measured gas-phase bond lengths, PBE0-D3(BJ) is off by a mean of 0.009 Å (0.5%), and passes the marks that were set beforehand."], "members": [{"member": "MnCp(CO)3 (L = CO, carbonyl)", "PBE0-D3(BJ)": 1.777}, {"member": "MnCp(CO)2(N2) (L = N2, dinitrogen)", "PBE0-D3(BJ)": 1.845}, {"member": "MnCp(CO)2(CNMe) (L = CNMe, methyl isocyanide)", "PBE0-D3(BJ)": 1.827}, {"member": "MnCp(CO)2(PF3) (L = PF3, trifluorophosphine)", "PBE0-D3(BJ)": 2.074}, {"member": "MnCp(CO)2(PH3) (L = PH3, phosphine)", "PBE0-D3(BJ)": 2.171}, {"member": "MnCp(CO)2(PMe3) (L = PMe3, trimethylphosphine)", "PBE0-D3(BJ)": 2.187}, {"member": "MnCp(CO)2(PEt3) (L = PEt3, triethylphosphine)", "PBE0-D3(BJ)": 2.199}, {"member": "MnCp(CO)2(NH3) (L = NH3, ammine)", "PBE0-D3(BJ)": 2.073}, {"member": "MnCp(CO)2(NMe3) (L = NMe3, trimethylamine)", "PBE0-D3(BJ)": 2.137}, {"member": "MnCp(CO)2(py) (L = py, pyridine)", "PBE0-D3(BJ)": 2.018}, {"member": "MnCp(CO)2(NCMe) (L = NCMe, acetonitrile)", "PBE0-D3(BJ)": 1.901}, {"member": "MnCp(CO)2(OH2) (L = OH2, aqua)", "PBE0-D3(BJ)": 2.122}, {"member": "MnCp(CO)2(thf) (L = thf, tetrahydrofuran)", "PBE0-D3(BJ)": 2.079}, {"member": "MnCp(CO)2(SMe2) (L = SMe2, dimethyl sulfide)", "PBE0-D3(BJ)": 2.244}]}]}